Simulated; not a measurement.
{"formula": "Pd6Pt3Ga", "space_group": "P2_1/m", "property": "Bader charges", "method": {"name": "r²SCAN, with Bader's analysis of the density", "program": "our DFT code", "known_error": "In our tests on over 100 crystals, our DFT code's and VASP's mean charges of an element differed by 0.01 e in the median, and by about 0.3 e at most, in perchlorates, where our DFT code's match a calculation with all the electrons."}, "notes": ["Sites are numbered by element in the order of the structure's list, and are given only where an element's atoms differ by 0.05 e or more.", "A Bader charge is not an oxidation state: in a salt it's usually smaller, and in an alloy it also counts how the atoms share the space.", "Our own script averages the atoms' charges, and gives any maximum of the density on a bond between two like atoms of a non-metal or metalloid to those atoms.", "Electrons between the atoms, as in an electride, count as an atom's unless the density has a maximum there.", "The values leave out spin–orbit coupling."], "values": {"mean_charges_e": {"Pd": -0.04, "Pt": -0.17, "Ga": 0.74}, "charges_of_unlike_sites_e": {"Pd1": -0.02, "Pd2": -0.07, "Pd3": -0.12, "Pd4": 0.11, "Pd5": 0.01, "Pd6": -0.15}, "mean_basin_volumes_Å3": {"Pd": 14.6, "Pt": 16.7, "Ga": 11.0}}, "structure": {"cell": {"a": 8.618, "b": 3.933, "c": 8.79, "beta": 92.39}, "sites": [["Pd", "2e", 0.0461, 0.25, 0.3936], ["Pd", "2e", 0.1561, 0.25, 0.6898], ["Pd", "2e", 0.2296, 0.25, 0.9929], ["Pd", "2e", 0.4504, 0.25, 0.5978], ["Pd", "2e", 0.6516, 0.25, 0.2009], ["Pd", "2e", 0.8739, 0.25, 0.8227], ["Pt", "2e", 0.3446, 0.25, 0.2921], ["Pt", "2e", 0.5526, 0.25, 0.9007], ["Pt", "2e", 0.7502, 0.25, 0.5133], ["Ga", "2e", 0.9359, 0.25, 0.1195]], "relaxed_in": "r²SCAN", "starting_structure": "a calculated one from the Alexandria database"}, "ground_state": {"method": "r²SCAN", "program": "our DFT code", "energy_above_hull_meV_per_atom": 14, "magnetic_order": "none"}, "run_times": {"this_property": ["Our DFT code, r²SCAN single point with Bader charges (20 atoms, 288 k-points): 40 s on 16 vCPUs (Intel Xeon)."]}}